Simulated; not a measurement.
{"formula": "La2MnPt4Si3", "space_group": "P-4m2", "property": "magnetic moments under pressure", "method": {"name": "r²SCAN, from cells of slightly less and more volume with the shape and atoms relaxed, at 0 K", "program": "dft", "known_error": "In our tests of r²SCAN on three strongly magnetic metals, the net moment's fall with pressure was within 12% of the measured one in two of them, but three times too small in YFe₂, and in 29 crystals whose d ln m/d ln V was 1 or more, another meta-GGA found no magnetic order in half, and typically differed by a factor of two in the rest."}, "notes": ["The values leave out spin–orbit coupling.", "The remaining notes are on the crystal's structure and ground state.", "r²SCAN can give a metal moments that are too large, or that the real one lacks, and can choose the wrong order."], "structure": {"cell": {"a": 4.313, "c": 10.015}, "sites": [["La", "2g", 0, 0.5, 0.2499], ["Mn", "1a", 0, 0, 0], ["Pt", "1c", 0.5, 0.5, 0.5], ["Pt", "1d", 0, 0, 0.5], ["Pt", "2g", 0, 0.5, 0.8683], ["Si", "1b", 0.5, 0.5, 0], ["Si", "2g", 0, 0.5, 0.6257]], "relaxed_in": "r²SCAN", "starting_structure": "a calculated one from the Alexandria database"}, "values": {"log_moment_slope_with_log_volume": 0.49, "hydrostatic_bulk_modulus_GPa": 142}, "ground_state": {"method": "r²SCAN", "program": "dft", "energy_above_hull_meV_per_atom": 9, "magnetic_order": "antiferromagnetic"}, "notes_on_the_results": {"notes": ["With 2% less and more volume (steps of 0.02 in ln V), and the shape and atoms relaxed, in the same magnetic order, the pressure changes by +2.98 and −2.71 GPa, which is a bulk modulus of 142 GPa. Each 1% of volume changes a by 0.36% and c by 0.27%.", "The integral of the spin density's size, which is 0.48 μB per atom, changes by −1.00% when squeezed and by +0.94% when stretched, so d ln m/d ln V is 0.49."]}, "run_times": {"this_property": ["r²SCAN relaxation in a fixed cell, 5 runs (40 atoms, 128 k-points, spin-polarised): from 2.5 min (1 step) to 5.1 min (3 steps) on 16 vCPUs (Intel Xeon), summing to 21 min."]}}